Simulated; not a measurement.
{"formula": "YVRh2Bi2", "space_group": "Pmn2_1", "property": "electric field gradients and quadrupole couplings", "method": {"name": "r²SCAN", "program": "dft", "known_error": "In our tests on 74 crystals, 83 quadrupole couplings of various elements lay typically 10% from the measured ones, and within 25% four times in five, though small ones can be far off."}, "notes": ["The gradients are for atoms at rest. Vzz is the tensor's principal value of largest size. A coupling is the size of eQVzz/h, for the isotope's tabulated quadrupole moment Q (Stone, IAEA, INDC(NDS)-0833, 2021, and for Bi arXiv:2503.19488). A site's number counts its element's sites in the structure's order. The gradients are calculated with harder PAW data than usual, which can change the gradients at elements other than Bi by about a tenth.", "Spin–orbit coupling is left out, which can move the gradients at and beside Bi. In our tests it moved some heavy elements' by next to nothing, and Bi's in Bi₂Se₃ by over half.", "The remaining notes are on the crystal's structure and ground state.", "Without spin–orbit coupling, the gap in r²SCAN of a compound of Pb, Bi or Po can be far wider than the real one, as it is in PbTe and Bi₂Te₃."], "caution": "Some of these results are doubtful; see the notes after them.", "values": {"sites": {"Y": {"Vzz_1e21_V_per_m2": 1.53, "asymmetry": 0.98}, "V": {"Vzz_1e21_V_per_m2": -1.16, "asymmetry": 0.7, "isotope": "51V", "quadrupole_coupling_size_MHz": 1.45, "highest_NQR_line_MHz": 0.295}, "Rh1": {"Vzz_1e21_V_per_m2": -4.82, "asymmetry": 0.05}, "Rh2": {"Vzz_1e21_V_per_m2": 15.6, "asymmetry": 0.22}, "Bi1": {"Vzz_1e21_V_per_m2": -17.2, "asymmetry": 0.51, "Vzz_axis": "at 47° to its shortest bond (to Rh)", "isotope": "209Bi", "quadrupole_coupling_size_MHz": 176, "highest_NQR_line_MHz": 28.7}, "Bi2": {"Vzz_1e21_V_per_m2": 9.43, "asymmetry": 0.21, "Vzz_axis": "at 55° to its shortest bond (to Rh)", "isotope": "209Bi", "quadrupole_coupling_size_MHz": 96.3, "highest_NQR_line_MHz": 16.0}}}, "structure": {"cell": {"a": 4.567, "b": 8.941, "c": 6.383}, "sites": [["Y", "2a", 0, 0.1263, 0], ["V", "2a", 0, 0.6172, 0.0364], ["Rh", "2a", 0, 0.3959, 0.2878], ["Rh", "2a", 0, 0.8378, 0.2334], ["Bi", "2a", 0, 0.1282, 0.496], ["Bi", "2a", 0, 0.6235, 0.5517]], "relaxed_in": "r²SCAN", "starting_structure": "a calculated one from the Open Quantum Materials Database"}, "ground_state": {"method": "r²SCAN", "program": "dft", "energy_above_hull_meV_per_atom": 87, "magnetic_order": "none"}, "notes_on_the_results": {"notes": ["By Löwdin's projections, Bi1's p orbital along the axis of Vzz holds 1.24 electrons, and the two across it 1.21 each on average; Bi2's p orbital along the axis of Vzz holds 1.19 electrons, and the two across it 1.20 each on average. These counts move charge from anions to cations, so they compare only between sites with like neighbours, and to about 0.03 electron. In our tests an imbalance of under 0.2 electron followed the gradient poorly.", "Where the asymmetry is near 1, Vzz's sign and axis say little."]}, "run_times": {"this_property": ["r²SCAN single point with electric field gradients (12 atoms, 144 k-points, 800 eV cutoff): 96 s on 4 vCPUs (AMD EPYC).", "r²SCAN single point (12 atoms, 144 k-points): 51 s on 4 vCPUs (AMD EPYC).", "Together these used 9.8 vCPU-minutes."]}}